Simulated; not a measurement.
{"formula": "Ba3SrCa2", "space_group": "P4/mmm", "property": "Bader charges", "method": {"name": "r²SCAN, with Bader's analysis of the density", "program": "our DFT code", "known_error": "In our tests on over 100 crystals, our DFT code's and VASP's mean charges of an element differed by 0.01 e in the median, and by about 0.3 e at most, in perchlorates, where our DFT code's match a calculation with all the electrons."}, "notes": ["Sites are numbered by element in the order of the structure's list, and are given only where an element's atoms differ by 0.05 e or more.", "A Bader charge is not an oxidation state: in a salt it's usually smaller, and in an alloy it also counts how the atoms share the space.", "Our own script averages the atoms' charges, and gives any maximum of the density on a bond between two like atoms of a non-metal or metalloid to those atoms.", "Electrons between the atoms, as in an electride, count as an atom's unless the density has a maximum there."], "caution": "The crystal's structure or ground state is in some doubt; see the notes after the results.", "values": {"mean_charges_e": {"Ba": 0.59, "Sr": -0.23, "Ca": -0.77}, "charges_of_unlike_sites_e": {"Ba1": 0.65, "Ba2": 0.56}, "mean_basin_volumes_Å3": {"Ba": 47.5, "Sr": 63.6, "Ca": 67.0}}, "structure": {"cell": {"a": 4.857, "c": 14.417}, "sites": [["Ba", "1a", 0, 0, 0], ["Ba", "2g", 0, 0, 0.3223], ["Sr", "1d", 0.5, 0.5, 0.5], ["Ca", "2h", 0.5, 0.5, 0.1621]], "relaxed_in": "r²SCAN", "starting_structure": "a calculated one from the Alexandria database"}, "ground_state": {"method": "r²SCAN", "program": "our DFT code", "energy_above_hull_meV_per_atom": 52, "magnetic_order": "none", "kind_of_order_is_decided_in_this_method": false}, "notes_on_the_results": {"notes": ["The remaining notes are on the crystal's structure and ground state.", "A rougher run with a net moment of 1 μB held in the primitive cell lay 23 meV per atom lower, so a state with moments probably lies lower."]}, "run_times": {"this_property": ["Our DFT code, r²SCAN single point with Bader charges (6 atoms, 256 k-points): 16 s on 4 vCPUs (AMD EPYC)."]}}